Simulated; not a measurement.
{"formula": "Mg2Ag7In2", "space_group": "Imm2", "property": "plasma frequency and Fermi velocity", "method": {"name": "r²SCAN", "program": "The DFT code and BoltzTraP2 26.3.1", "known_error": "In our tests on 28 metals, its plasma frequencies missed the measured ones by 13% in the median and were mostly too high, most of all in the magnets Fe and FeSn, at 1.7 and 2.6 times the measured."}, "notes": ["BoltzTraP2 interpolated the bands from 408 irreducible k-points. The sums over the Fermi surface are at 300 K, without spin–orbit coupling. The plasma frequency is Drude's, unscreened. All electrons are taken to have one mean free path λ, which isn't calculated. Correlations that make electrons heavier are left out."], "caution": "The crystal's structure or ground state is in some doubt; see the notes after the results.", "structure": {"cell": {"a": 4.601, "b": 11.737, "c": 7.771}, "sites": [["Mg", "2a", 0, 0, 0], ["Mg", "2b", 0, 0.5, 0.0902], ["Ag", "2a", 0, 0, 0.3695], ["Ag", "4d", 0, 0.1302, 0.684], ["Ag", "4d", 0, 0.3775, 0.7533], ["Ag", "4d", 0, 0.3533, 0.3985], ["In", "4d", 0, 0.2421, 0.0687]], "relaxed_in": "r²SCAN", "starting_structure": "a calculated one from the Alexandria database"}, "values": {"plasma_frequency_eV": 5.81, "rms_fermi_velocity_1e5_m_per_s": 9.49, "resistivity_times_mean_free_path_1e-16_ohm_m2": 14.7, "lowest_plasma_frequency_eV": 4.88, "highest_plasma_frequency_eV": 6.85, "resistivity_times_mean_free_path_along_best_axis_1e-16_ohm_m2": 11.2, "resistivity_times_mean_free_path_along_worst_axis_1e-16_ohm_m2": 18.9}, "ground_state": {"method": "r²SCAN", "program": "dft", "energy_above_hull_meV_per_atom": 57, "magnetic_order": "none"}, "notes_on_the_results": {"notes": ["The plasma frequency is 6.85 eV along a, 5.53 along b and 4.88 along c, with a root mean square of 5.81. On their own k-mesh, these sums have 0.27 states per eV and atom at the Fermi level.", "The resistivity times λ is 11.2 × 10⁻¹⁶ Ω m² along a, 16.0 along b and 18.9 along c, with a harmonic mean of 14.7.", "The remaining notes are on the crystal's structure and ground state.", "The crystal's relaxation moved far from the starting structure."]}, "run_times": {"this_property": ["r²SCAN single point with band energies, 5 runs (11 atoms, 288 k-points): from 14 s (bands at 188 k-points) to 94 s (bands at 320 k-points) on 16 vCPUs, summing to 3.5 min.", "BoltzTraP2, band interpolation and Boltzmann transport, 3 runs (11 atoms, 6 bands): from 13 s (65 irreducible k-points) to 16 s (408 irreducible k-points) on 4 vCPUs (AMD EPYC), summing to 45 s.", "Together these used 59 vCPU-minutes."]}}